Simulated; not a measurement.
{"formula": "YVRu2", "space_group": "P4/mmm", "property": "orbital make-up of the electronic states", "method": {"name": "r²SCAN, with Löwdin's projections of the states", "program": "our DFT code", "known_error": "In our tests on 61 crystals, our DFT code and VASP agreed within 0.05 eV on a centre and 1 point on a share nine times in ten, but another choice of orbitals often changes a share by 10 to 60% of itself, and typically moves a centre by 0.1 eV, or by 0.3 for an early metal's d and 0.7 for a metal's p."}, "notes": ["Our DFT code projects the states on free atoms' orbitals, made orthogonal by Löwdin's method, and our own script averages over energy, so counts and shares are approximate.", "A shell's centre is the mean energy of the middle 80% of its filled states, over all its element's atoms, and its marks are the means around their 10% and 90% points. Its count includes its share of the bonds, so a formally empty shell has one too.", "Energies are from the Fermi level, and states are counted down to −12 eV, or −17 for Y 4d and V 3d. A shell may have gaps between its marks, so its centre is a mean and needn't be a level. Weight in a distant band can pull a mark far out, and the centre too.", "Densities of states are of both spins, and are converged to about 5%, except beside narrow peaks and in dips. Those at the Fermi level are averaged over about 0.1 eV, so beside a steep edge they take in its tail.", "The rest of the states lies in shells that aren't named, such as most elements' outer s, or in no orbital, as between the atoms. Most metals' empty p shells aren't projected on, so their neighbours' counts and shares take in part of that weight.", "The d shell of Y is wide enough to take in part of the neighbours' states, so its weight in the filled states and at the Fermi level can be too high."], "caution": "The crystal's structure or ground state is in some doubt; see the notes after the results.", "values": {"filled_shells": {"Y 4d": {"electrons_per_atom": 2.2, "centre_eV": -2.33, "lower_mark_eV": -4.2, "upper_mark_eV": -0.7}, "V 3d": {"electrons_per_atom": 3.7, "centre_eV": -2.73, "lower_mark_eV": -4.3, "upper_mark_eV": -0.8}, "Ru 4d": {"electrons_per_atom": 7.4, "centre_eV": -2.66, "lower_mark_eV": -4.3, "upper_mark_eV": -1.1}}, "states_at_the_fermi_level_per_eV_per_atom": 0.65, "mean_states_per_eV_per_atom_in_ranges_from_the_fermi_level": {"−1.5 to 0 eV": 0.84, "−0.3 to 0 eV": 0.45, "0 to 0.3 eV": 0.98, "0 to 1.5 eV": 1.33}, "shares_at_the_fermi_level_percent": {"V 3d": 36, "Ru 4d": 35, "Y 4d": 17, "the rest": 11}, "states_at_the_fermi_level_per_eV_per_atom_of_its_element": {"Y 4d": 0.45, "V 3d": 0.93, "Ru 4d": 0.46}}, "structure": {"cell": {"a": 3.105, "c": 6.78}, "sites": [["Y", "1a", 0, 0, 0], ["V", "1b", 0, 0, 0.5], ["Ru", "2h", 0.5, 0.5, 0.2949]], "relaxed_in": "r²SCAN", "starting_structure": "a calculated one from the Alexandria database"}, "ground_state": {"method": "r²SCAN", "program": "our DFT code", "energy_above_hull_meV_per_atom": 84, "magnetic_order": "ferromagnetic", "kind_of_order_is_decided_in_this_method": false}, "notes_on_the_results": {"notes": ["Within 1.5 eV of the Fermi level the density of states, per eV and atom and averaged over about 0.1 eV, is highest (1.90) at +1.00 eV. Within 1.5 eV of the Fermi level it is lowest (0.34) at −0.35 eV.", "The remaining notes are on the crystal's structure and ground state.", "The magnetic order is undecided, since the lowest states are too close to rank with confidence. DFT often gives a metal weak moments that the real one lacks, so this one's may not be real."]}, "run_times": {"this_property": ["Our DFT code, r²SCAN single point with density of states (4 atoms, 726 k-points, 4,410-point k-mesh for the density of states, spin-polarised): 67 s on 4 vCPUs (Intel Xeon)."]}}